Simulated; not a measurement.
{"formula": "C13H9BF2N2S", "space_group": "Cc", "property": "refractive index and optical absorption", "method": {"name": "r²SCAN+rVV10 by independent particles, moved to HSE06's gap, without excitons, local fields, phonons or spin–orbit coupling", "program": "dft", "known_error": "In our tests on three crystals of molecules or rare-gas atoms the refractive index was 6 to 9% too high, partly because their relaxed cells are denser than the measured ones."}, "notes": ["Local fields, which are strong in a molecule or a molecular ion, would lower the index most along its bonds, and can halve the birefringence.", "The onsets rest on HSE06's gap, which is too narrow in such crystals, and leave out excitons, which lower a real edge and so take back much of that error, or reverse it. In our two tests, that gap lay 0.3 and 0.4 eV above the measured edge of absorption.", "Coordinates of k are in the reciprocal axes of the conventional cell."], "caution": "The crystal's structure or ground state is in some doubt; see the notes after the results.", "values": {"refractive_index_at_long_wavelengths": 2.02, "electronic_permittivity": 4.07, "refractive_index_at_589_nm": 2.49, "refractive_index_at_589_nm_by_polarisation": {"at 28° from c": 1.67, "at 48° from a": 2.77, "along b": 2.84}, "birefringence_at_long_wavelengths": 0.599, "birefringence_at_589_nm": 1.174, "abbe_number": null, "onset_of_direct_absorption_at_1_per_μm_eV": 2.31, "onset_above_band_gap_eV": 0.0, "onset_of_direct_absorption_at_10_per_μm_eV": 2.34, "direct_absorption_at_589_nm_per_μm": 0, "efficiency_of_an_ideal_solar_cell_0.5_μm_thick_by_direct_absorption_percent": 16.2}, "structure": {"cell": {"a": 16.335, "b": 10.049, "c": 7.445, "beta": 110.05}, "sites": [["C", "4a", 0, 0.0235, 0], ["C", "4a", 0.0471, 0.1331, 0.0813], ["C", "4a", 0.13, 0.432, 0.5326], ["C", "4a", 0.1443, 0.4313, 0.0237], ["C", "4a", 0.2274, 0.4057, 0.1511], ["C", "4a", 0.2622, 0.4719, 0.7374], ["C", "4a", 0.3309, 0.0931, 0.9548], ["C", "4a", 0.3433, 0.4393, 0.8741], ["C", "4a", 0.361, 0.3065, 0.9354], ["C", "4a", 0.3891, 0.333, 0.5062], ["C", "4a", 0.4117, 0.117, 0.0972], ["C", "4a", 0.4084, 0.4585, 0.456], ["C", "4a", 0.4308, 0.2509, 0.0861], ["H", "4a", 0.0294, 0.0656, 0.4681], ["H", "4a", 0.0737, 0.3732, 0.4549], ["H", "4a", 0.1167, 0.1469, 0.1273], ["H", "4a", 0.1004, 0.361, 0.9296], ["H", "4a", 0.2608, 0.3113, 0.1765], ["H", "4a", 0.2928, 0.0028, 0.9215], ["H", "4a", 0.3263, 0.2931, 0.4958], ["H", "4a", 0.4501, 0.0447, 0.1982], ["H", "4a", 0.487, 0.3042, 0.1774], ["B", "4a", 0.2122, 0.2232, 0.6964], ["N", "4a", 0.2002, 0.3742, 0.6595], ["N", "4a", 0.3008, 0.2062, 0.858], ["S", "4a", 0.4806, 0.2413, 0.6065], ["F", "4a", 0.1455, 0.1712, 0.7512], ["F", "4a", 0.2128, 0.1591, 0.5294]], "relaxed_in": "r²SCAN+rVV10", "starting_structure": "a measured one from the Crystallography Open Database"}, "ground_state": {"method": "r²SCAN+rVV10", "program": "dft", "energy_above_hull_meV_per_atom": 220, "magnetic_order": "none"}, "notes_on_the_results": {"notes": ["Every transition is moved up by 0.48 eV, which makes the least direct gap 2.31 eV, as in HSE06. That is also its band gap.", "The transition across r²SCAN+rVV10's least direct gap, at a point near k = (0, 0.57, 0), is weak: its Kane energy 2|p|²/m is 0.69 eV, as a mean over polarisations. No transition at that point up to 3.0 eV higher has a mean Kane energy of 1 eV. But absorption is strong just above that gap, so the transition across the least direct gap doesn't describe the edge.", "Some polarisation reaches 1 per μm at 2.31 eV, and at 2.46 eV all of them do, a spread of 0.15 eV. The first polarisation lies along b and the last at 34° from c, 90° apart.", "Up to 9 eV, the mean ε₂, smoothed by 0.1 eV, has peaks of 8.5 at 2.6 eV, 2.5 at 3.4 eV, 2.8 at 5.7 eV and 3.3 at 6.9 eV.", "The mean index rises by 1.3225 from 656 to 486 nm, for an Abbe number of 1.1, which doesn't count, since the crystal absorbs at or near those wavelengths.", "Sunlight (AM1.5G) offers 8.8 mA/cm² above the band gap of 2.31 eV, of which a film 500 nm thick on a mirror, with no reflection at its front, absorbs 8.7. With only the radiative loss of a perfect absorber with that gap, a film's efficiency would be 16.2%.", "The remaining notes are on the crystal's structure and ground state.", "Its volume ends 6% smaller than in the measured structure from which it began. The calculation leaves out thermal and zero-point expansion.", "In our tests on crystals of molecules, so narrow a gap in r²SCAN+rVV10 was typically 25 to 40% narrower than HSE06's, which may itself be too narrow."]}, "run_times": {"this_property": ["HSE06 single point with band energies (56 atoms, 3×3×3 k-mesh, bands at 7 k-points): 44 s on 32 vCPUs (AMD EPYC).", "r²SCAN+rVV10 single point with independent-particle optics (56 atoms, 32 k-points, 16-point k-mesh for the optics, 232 bands, k·p interpolation between the k-points): 41 s on 16 vCPUs (AMD EPYC).", "r²SCAN+rVV10 single point with independent-particle optics (56 atoms, 32 k-points, 1 k-point for the optics, 73 empty bands): 33 s on 16 vCPUs (AMD EPYC).", "Together these used 43 vCPU-minutes."]}}